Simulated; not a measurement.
{"formula": "BaZnOS", "space_group": "Cmcm", "property": "Seebeck coefficient against doping and temperature", "of": {"carriers": "holes"}, "method": {"name": "Boltzmann equation at a constant relaxation time, on r²SCAN's bands with spin–orbit coupling", "program": "The DFT code and BoltzTraP2 26.3.1"}, "notes": ["BoltzTraP2 interpolated the bands from 185 k-points that symmetry leaves distinct, and misses further points near the edges by about 1 meV.", "Each mass is that of one parabolic band with as many holes and the same conductivity or Seebeck coefficient.", "The values without an axis are for grains of all orientations side by side.", "While one sign of carrier conducts, the coefficient depends on how the relaxation time changes with energy, and not on its length. The second set of values has scattering in proportion to the density of states, which in doped crystals missed measurements by more, nearly always falling short, and sometimes had the wrong sign.", "Doping only moves the Fermi level in the static crystal's bands, which is crude at 10²¹ per cm³. Phonon drag and polarons are left out, and whether the crystal can be so doped or so heated isn't calculated.", "The remaining notes are on the crystal's structure and ground state.", "The gap in r²SCAN is typically 20 to 30% too narrow, by our tests."], "caution": "Some of these results are doubtful; see the notes after them.", "structure": {"cell": {"a": 3.954, "b": 12.904, "c": 6.124}, "sites": [["Ba", "4c", 0, 0.3926, 0.25], ["Zn", "4c", 0, 0.0971, 0.25], ["O", "4a", 0, 0, 0], ["S", "4c", 0, 0.6918, 0.25]], "relaxed_in": "r²SCAN", "starting_structure": "a measured one from the Crystallography Open Database"}, "values": {"net_doping_per_cm3": [1e+18, 1e+19, 1e+20, 1e+21], "seebeck_coefficient_microvolt_per_K": {"300 K": [497, 301, 128, 36], "600 K": [592, 395, 206, 76], "900 K": [654, 456, 264, 116]}, "seebeck_coefficient_with_scattering_by_density_of_states_microvolt_per_K": {"300 K": [439, 246, 85, 8], "600 K": [532, 335, 150, 21], "900 K": [586, 388, 197, 41]}, "seebeck_coefficient_by_axis_microvolt_per_K": {"a": {"300 K": [505, 310, 137, 46], "600 K": [609, 412, 225, 102], "900 K": [685, 488, 297, 155]}, "b": {"300 K": [504, 308, 135, 41], "600 K": [604, 407, 218, 85], "900 K": [669, 471, 279, 127]}, "c": {"300 K": [493, 298, 124, 30], "600 K": [584, 387, 198, 63], "900 K": [640, 443, 250, 96]}}, "conductivity_over_relaxation_time_1e18_per_ohm_m_s": {"300 K": [0.032, 0.32, 3.0, 21], "600 K": [0.028, 0.28, 2.7, 20], "900 K": [0.025, 0.25, 2.4, 19]}, "conductivity_over_relaxation_time_by_axis_1e18_per_ohm_m_s": {"a": {"300 K": [0.013, 0.13, 1.3, 11], "600 K": [0.012, 0.12, 1.2, 12], "900 K": [0.012, 0.12, 1.2, 12]}, "b": {"300 K": [0.019, 0.19, 1.8, 15], "600 K": [0.018, 0.18, 1.7, 15], "900 K": [0.017, 0.17, 1.6, 15]}, "c": {"300 K": [0.065, 0.64, 5.8, 35], "600 K": [0.054, 0.54, 5.1, 34], "900 K": [0.046, 0.45, 4.3, 31]}}, "fermi_level_below_the_valence_band_top_eV": {"300 K": [-0.09, -0.02, 0.06, 0.28], "600 K": [-0.23, -0.11, 0.03, 0.27], "900 K": [-0.4, -0.22, -0.03, 0.24]}, "conductivity_mass_in_electron_masses": {"300 K": [0.87, 0.88, 0.95, 1.4], "600 K": [1.0, 1.0, 1.1, 1.4], "900 K": [1.1, 1.1, 1.2, 1.5]}, "seebeck_mass_in_electron_masses": {"300 K": [1.0, 1.0, 1.1, 1.2], "600 K": [1.1, 1.1, 1.1, 1.3], "900 K": [1.2, 1.2, 1.2, 1.4]}, "highest_power_factor_over_relaxation_time_1e10_W_per_m_K2_s": {"300 K": 4.9, "600 K": 13, "900 K": 26}, "doping_at_that_power_factor_per_cm3": {"300 K": 9e+19, "600 K": 3e+20, "900 K": 1e+21}, "seebeck_coefficient_at_that_power_factor_microvolt_per_K": {"300 K": 138, "600 K": 139, "900 K": 116}, "gap_of_these_bands_eV": 2.68}, "ground_state": {"method": "r²SCAN", "program": "dft", "energy_above_hull_meV_per_atom": 0, "magnetic_order": "none"}, "notes_on_the_results": {"notes": ["The bands have a gap of 2.68 eV, against a gap of 2.69 eV without spin–orbit coupling.", "Within 0.3 eV of their top, the valence bands have maxima at Γ (one valley).", "The highest power factor is sought among the dopings of 10¹⁷ to 10²¹ per cm³ that give the coefficient the carriers' own sign, and leave the Fermi level within 0.5 eV of the gap. At 900 K it is still rising at one of those limits."], "on_the_method": {"known_error": "In our only tests with gaps over 1 eV in r²SCAN, on three oxides and TiCoSb, whose gaps reach 2.2 eV, it fell short of all 14 measured coefficients, typically by a third."}}, "run_times": {"this_property": ["r²SCAN+SOC single point with band energies, 3 runs (8 atoms, 60 k-points): from 12 s (bands at 56 k-points) to 17 s (bands at 95 k-points) on 16 vCPUs (AMD EPYC), summing to 41 s.", "BoltzTraP2, band interpolation and Boltzmann transport (8 atoms, 7 bands, 185 irreducible k-points): 5 s on 4 vCPUs (AMD EPYC).", "BoltzTraP2, band interpolation and search for valleys (8 atoms, 7 bands, 185 irreducible k-points): 3 s on 4 vCPUs (AMD EPYC).", "Together these used 11 vCPU-minutes."]}}